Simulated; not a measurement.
{"series": "CHCHCHCCCHO*, on the clean faces of conductors", "what_changes": "the face", "about": "These values are gathered from the members' own records, and the series may have further members that aren't given here. A pair of members is compared in the methods that have both. The methods disagree on it if two put it in opposite orders, each by more than any stated margin, and it's otherwise too close to tell if one is within that margin. Signs are counted likewise. A percentage is null where the mean size is within the margin. Agreement between methods doesn't show that they're right.", "quantities": [{"quantity": "the energy of 6 CH4(g) + H2O(g) → CHCHCHCCCHO* + 11 H2(g), in eV", "methods_and_checks": ["Plane-wave PAW DFT. rev-vdW-DF2 made the structures and vibrations, from starts that learned potentials proposed, and r²SCAN+rVV10, optB88-vdW and RPBE are single points on those structures. optB88-vdW is close kin to rev-vdW-DF2, so their agreement shows little, and RPBE has no dispersion, so it binds large fragments too weakly. A star marks what is adsorbed. Each fragment is alone in its cell on a clean face, where a film that grows is crowded and rough. Energies are electronic, with no zero-point energy unless they say so. Against 9 binding energies of H, O and small molecules on Ru, Rh and Ir, derived from measurements, the mean absolute error was 0.33 eV (29% of the mean size) in rev-vdW-DF2, 0.49 (43%) in r²SCAN+rVV10, 0.33 (29%) in optB88-vdW and 0.29 (25%) in RPBE. In rev-vdW-DF2, all of them were too strong. RPBE's error is mostly that of NH₃ and two alkanes, which it binds too weakly or not at all. In rev-vdW-DF2, 7 differences between them of over 0.2 eV (0.61 on average) were 25% off, and 100% had the right sign. So rev-vdW-DF2 missed our pass mark (0.2 eV and 25%, with differences under 50% off and 85% right in sign). Trends between faces are barely tested. No measured case had a halogen, a precursor or a large ligand, or was on Mo or a compound."], "members": [{"member": "Ir(211)", "rev-vdW-DF2": 5.67, "r²SCAN+rVV10": 6.26, "optB88-vdW": 5.79, "RPBE": 7.98}, {"member": "Mo(110)", "rev-vdW-DF2": 4.18, "r²SCAN+rVV10": 4.79, "optB88-vdW": 4.23, "RPBE": 6.7}, {"member": "Rh(211)", "rev-vdW-DF2": 5.91, "r²SCAN+rVV10": 6.5, "optB88-vdW": 6.03, "RPBE": 8.66}, {"member": "Ru(10-11)", "rev-vdW-DF2": 4.76, "r²SCAN+rVV10": 5.44, "optB88-vdW": 4.91, "RPBE": 7.35}], "agreement": {"margin": 0.05, "all methods but RPBE": {"on_each_member's_sign": {"agree": 4, "disagree": 0}, "on_each_pair's_order": {"agree": 6, "disagree": 0}}, "all methods": {"on_each_member's_sign": {"agree": 4, "disagree": 0}, "on_each_pair's_order": {"agree": 6, "disagree": 0}}, "r²SCAN+rVV10 against rev-vdW-DF2": {"on_each_member's_sign": {"agree": 4, "disagree": 0}, "on_each_pair's_order": {"agree": 6, "disagree": 0}, "mean_difference": 0.618, "mean_absolute_difference_as_percent_of_the_mean_size": 12.0, "mean_absolute_difference_in_changes_between_members_as_percent_of_their_mean_size": 4.8}, "optB88-vdW against rev-vdW-DF2": {"on_each_member's_sign": {"agree": 4, "disagree": 0}, "on_each_pair's_order": {"agree": 6, "disagree": 0}, "mean_difference": 0.11, "mean_absolute_difference_as_percent_of_the_mean_size": 2.1, "mean_absolute_difference_in_changes_between_members_as_percent_of_their_mean_size": 4.9}, "RPBE against rev-vdW-DF2": {"on_each_member's_sign": {"agree": 4, "disagree": 0}, "on_each_pair's_order": {"agree": 6, "disagree": 0}, "mean_difference": 2.54, "mean_absolute_difference_as_percent_of_the_mean_size": 49.6, "mean_absolute_difference_in_changes_between_members_as_percent_of_their_mean_size": 22.8}}}]}